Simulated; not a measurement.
{"fragment": "CH3O", "formula": "CH3O", "covered_by": "PhEt*, 3 in the cell, or 1.7 a nm²", "abbreviations": {"PhEt": "ethylbenzene, C8H10"}, "face": "Mo(110)", "about": "Part of a network of reactions for the thermal atomic layer deposition of Mo on itself. The slab was cut from the crystal at rev-vdW-DF2's lattice (a = 3.149 Å), and is 6.7 Å thick, with its lowest 50% of atoms held. In rev-vdW-DF2's tests of this slab with Cl, CO and an adatom, a finer k-mesh than the energies' moved an energy of adsorption by up to 0.03 eV (1.5%), a wider cell (where the site was the same) by 0.02 eV (0.8%), and more held layers by 0.02 eV (0.9%), where the percentages are of those energies' mean size. ", "method": "Plane-wave PAW DFT in our DFT code. rev-vdW-DF2 made the structures and vibrations, from starts that learned potentials proposed, and r²SCAN+rVV10, optB88-vdW and RPBE are single points on those structures. optB88-vdW is close kin to rev-vdW-DF2, so their agreement shows little. RPBE has no dispersion, so it binds large fragments too weakly, to the slab and to each other. A star marks what is adsorbed. Energies are electronic, with no zero-point energy unless they say so. PET-MAD ran with D3 dispersion. The slab is Mo100, with its lowest 50 atoms held, in a cell of 1.75 nm² by 25 Å, with a dipole correction. Its k-mesh is 2×2 shifted for structures and 3×3 for energies, which are extrapolated from a Gaussian smearing of 0.2 eV. Each energy had a search for lower electronic states. rev-vdW-DF2's also tested for a magnet, and the other methods have spin only where it found one. In a bond or a structure the slab's atoms are marked (s) and the layer's (l), and z is from the slab's highest atom under the layer alone. Atoms count as bonded within 1.22 times the sum of their covalent radii plus 0.1 Å, and hollows of different stacking aren't told apart. Wavenumbers are with the slab held still, so by the reduced mass the stretch of a bond to one of its atoms is too low, by up to about half where that atom is much the lighter. The layer is held still too, so the stretch of a heavy atom's bond to one of its light atoms can be several times too low. The layer's copies are spectators, and whatever the equation names is added to them. Every structure has that same count, which stay whole on the slab but are arranged anew, and its energy is taken against the layer alone, as its own search arranged it, which needn't be the lowest way. What is added can squeeze the spectators into the rest of a small cell, which can cost more than on a wide face at this coverage. Only a metal atom that is added, bare or in a complex, may bond to spectators, and not if one of its ligands is their like. Any other bond to one counts as another species, and so as another step. Whether such a layer would form, or last at a process's temperature, isn't tested here.", "the_layer_alone_in_rev-vdW-DF2": {"copies_by_their_bonds": {"C to 1 Mo (×3); C to 2 Mo (×2); C to 3 Mo": 3}}, "known_errors": ["Against 9 binding energies of H, O and small molecules on Ru, Rh and Ir, derived from measurements, the mean absolute error was 0.33 eV (29% of the mean size) in rev-vdW-DF2, 0.49 (43%) in r²SCAN+rVV10, 0.33 (29%) in optB88-vdW and 0.29 (25%) in RPBE. In rev-vdW-DF2, all of them were too strong. RPBE's error is mostly that of NH₃ and two alkanes, which it binds too weakly or not at all. In rev-vdW-DF2, 7 differences between them of over 0.2 eV (0.61 on average) were 25% off, and 100% had the right sign. So rev-vdW-DF2 missed our pass mark (0.2 eV and 25%, with differences under 50% off and 85% right in sign). Trends between faces are barely tested. No measured case had a halogen, a precursor or a large ligand, or was on Mo or a compound.", "That check is of clean faces. Among spectators only two values were checked, water's binding among O on Ru and CO's barrier to burning among O on Rh (with 0.44 of a layer, against the measured 0.5), and the mean absolute error was 0.18 eV (20% of the mean size) in rev-vdW-DF2, 0.33 (37%) in r²SCAN+rVV10, 0.18 (21%) in optB88-vdW and 0.27 (30%) in RPBE. These are too few for a pass.", "A lower arrangement may exist. A fragment that is no step's reactant has seldom had such a start.", "Of 161 random states and tops on covered faces, a search twice as long from another seed found one lower by over 0.1 eV for 29 (18%), by 1.12 eV at most, and only a higher one for 25. It found one for 1 of the 2 that had none.", "In 14 random cases with no spin in the narrower cells, VASP's r²SCAN+rVV10 gave the saddles' heights over their two ends within 0.008 eV of this program's on average (1.0% of their mean size), and 0.04 eV at worst."], "search": "The learned potential PET-MAD relaxed 73 starts, and then 32 changes to the lowest. Some were set aside, as it broke up (2 starts); it bonded to a spectator (1 start). Another learned potential relaxed the lowest again. DFT relaxed 4 of the proposed structures.", "reaction": "CH4(g) + H2O(g) → CH3O* + 1.5 H2(g)", "its_energy_eV": {"covered": {"rev-vdW-DF2": -0.32, "r²SCAN+rVV10": -0.34, "optB88-vdW": -0.44, "RPBE": 0.64, "range": "1.08 eV, 248% of their mean size (0.12 eV without RPBE)", "signs": "differ, but only by RPBE's"}, "clean": {"rev-vdW-DF2": -0.54, "r²SCAN+rVV10": -0.57, "optB88-vdW": -0.63, "RPBE": 0.31}}, "rise_from_the_clean_face_eV": {"rev-vdW-DF2": 0.21, "r²SCAN+rVV10": 0.23, "optB88-vdW": 0.19, "RPBE": 0.34, "range": "0.15 eV, 62% of their mean size (0.04 eV without RPBE)", "signs": "agree"}, "in_rev-vdW-DF2": {"bonded": "O to 3 Mo", "bonded_on_the_clean_face": "O to 3 Mo", "bonds_to_the_slab_Å": {"O5–Mo(s)": [2.13, 2.25, 2.27]}, "own_bonds_Å": {"C1–H2": 1.1, "C1–H3": 1.1, "C1–H4": 1.1, "C1–O5": 1.43}, "bader_charge_e": -0.65, "bader_charges_e": {"C1": 0.47, "H2": 0.01, "H3": 0.01, "H4": 0.01, "O5": -1.16}, "work_function_eV": {"the_layer_alone": 3.58, "with_it": 3.43}, "wavenumbers_cm-1": "100 121 191 268 287 341 981 1121 1123 1396 1420 1436 2900 2972 2986", "to_the_nearest_spectators_Å": ["H2–H(l) 2.05", "C1–H(l) 2.77", "H3–H(l) 3.87"], "structure_Å": "C1 0.00 0.00 2.75; H2 -1.00 -0.27 3.13; H3 0.76 -0.65 3.22; H4 0.20 1.06 3.01; O5 0.05 -0.16 1.33; Mo(s) -0.18 -1.90 -0.11; Mo(s) -1.21 0.72 -0.14; Mo(s) 1.57 0.63 -0.13; H(l) -2.09 -1.92 2.56; H(l) 2.50 1.16 2.47; H(l) 3.07 -3.70 2.60"}, "notes": ["Some of the clean face's values are from a cell of another width."], "run_times": ["a search for a fragment's layers with the learned potential PET-MAD (226 atoms): 3,383 s on 16 vCPUs (AMD EPYC).", "anneals by molecular dynamics, and relaxations with a learned potential, and not DFT (154 atoms): 136 s on one shared H100.", "relaxations with a learned potential, and not DFT, 2 runs (154 to 159 atoms): 2 s each on one shared H100.", "rev-vdW-DF2 relaxation of a slab in our DFT code, 9 runs (154 to 159 atoms): 256 to 1,469 s each on 16 vCPUs (AMD EPYC, Intel Xeon).", "a run of our DFT code that needed more memory, 2 runs (154 to 159 atoms): 186 to 298 s each on 16 vCPUs (AMD EPYC).", "rev-vdW-DF2 single point on a slab in our DFT code, with a search for lower electronic states, 2 runs (154 to 159 atoms): 259 to 336 s each on 32 vCPUs (AMD EPYC).", "a search for a fragment's poses with the learned potential PET-MAD (105 atoms): 415 s on 16 vCPUs (Intel Xeon).", "a search for a fragment's poses among spectators with the learned potential PET-MAD (159 atoms): 738 s on 16 vCPUs (AMD EPYC).", "rev-vdW-DF2 single point on a slab in our DFT code, with a search for lower electronic states, 2 runs (154 atoms): 61 to 548 s each on 16 vCPUs (AMD EPYC).", "r²SCAN+rVV10 single point on a slab in our DFT code, with a search for lower electronic states, 2 runs (154 to 159 atoms): 332 to 440 s each on 16 vCPUs (AMD EPYC).", "optB88-vdW single point on a slab in our DFT code, with a search for lower electronic states, 2 runs (154 to 159 atoms): 117 to 120 s each on 16 vCPUs (AMD EPYC).", "RPBE single point on a slab in our DFT code, with a search for lower electronic states, 2 runs (154 to 159 atoms): 78 to 88 s each on 16 vCPUs (AMD EPYC).", "rev-vdW-DF2 force constants of an adsorbate by finite differences in our DFT code (159 atoms): 3,863 s on 16 vCPUs (Intel Xeon)."]}